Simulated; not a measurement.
{"title": "On fluorinated α-Al₂O₃(0001), with 15.3 F per nm², AlCl(CH₃)₂ hands one Cl to one Al atom that has 1 already, and leaves with one of the surface's halogen atoms", "sort": "barrier of a ligand exchange", "process": "A model of a step in thermal atomic layer etching. Materials and reagents are varied systematically, so this pair needn't be a known or workable etch.", "equation": "F* + AlCl(CH₃)₂ → Cl* + AlF(CH₃)₂", "notation": "A star marks what is bound to the surface. Each gas is the one written molecule, though some would condense or form dimers, as those of Al and Ga do strongly.", "surface": "fluorinated α-Al₂O₃(0001), with 15.3 F per nm². The reacting atom is one of the top Al atoms, chosen for its bonds to F. Before any exchange it has 3 O and 3 F as neighbours, of which no F is terminal. Only paths that hand the ligand to that atom were searched. It already carries 1 Cl in place of as many of the surface's F, in the lowest form that a search with the potential and DFT's relaxations found.", "series": [{"series": "On fluorides and fluorinated surfaces, AlCl(CH₃)₂ hands one Cl to a metal atom that has 1 already, and leaves with one of the surface's halogen atoms", "what_changes": "the surface", "here": "fluorinated α-Al₂O₃(0001), with 15.3 F per nm²"}, {"series": "On fluorinated α-Al₂O₃(0001), with 15.3 F per nm², a reagent hands one Cl to one Al atom that has 1 already, and leaves with one of the surface's halogen atoms", "what_changes": "the reagent", "here": "AlCl(CH₃)₂"}, {"series": "On fluorinated α-Al₂O₃(0001), with 15.3 F per nm², AlCl(CH₃)₂ hands one Cl after another to one Al atom", "what_changes": "the number that the atom has already", "here": 1}], "method": {"slab": "The slab was cut from the bulk crystal, with 4 Al–O₃–Al layers, of which the lowest is held. Each outer Al and its three O were replaced by three F. Its back has the same ending, which is held too. For this record DFT relaxed all but the 28 held atoms of the slab's 126 (Al₄₂O₄₂ClF₄₁), in a periodic cell of 12.58 by 12.58 Å at 120° (1.37 nm²) that is 22.5 Å high.", "dft": "Plane-wave PAW DFT, with a cutoff of 570 eV (around which the plane waves fade out), the Γ point alone, Gaussian smearing of 0.02 eV and a dipole correction. Each gas is one molecule in a box, at the same cutoff. Structures were converged on r²SCAN+rVV10's own forces, to 0.03 eV/Å unless a doubt says otherwise, by our optimiser, in which a learned potential only chooses the next point. Each energy is then a single point with a search for lower electronic states, magnetic ones included. The values in HSE06-D3(BJ), rev-vdW-DF2, RPBE and ωB97M-V are such single points on r²SCAN+rVV10's structures, and not those methods' own minima or saddles. RPBE has no dispersion term, so can put a state that dispersion binds, as it does a large adsorbed molecule, far too high.", "search": "Paths were searched with the potential PET-MAD (PET-MAD-S 1.6, learned from r²SCAN without spin), with D3(BJ) added. From 16 choices of reacting atoms it relaxed 198 poses with the bonds half made, tried to climb from 39 of them to saddles, and drove the bonds from 20 other starts, and found 26 paths, repeats included. The choices were of these sorts: Al goes to a bridging F of the same Al atom; Al goes to a bridging F that isn't bonded to that Al atom. 3 of the lowest paths were then tried in DFT. The record gives one that runs downhill from the gas if there is one, and otherwise the lowest, preferring those without side reactions. Each saddle has a negative curvature in DFT, and was followed down on both sides. A lower path, or another reaction altogether, may exist. Any barrier between the gas and the path's start wasn't searched for in DFT. Where a path's products lie above its saddle, it was ranked mostly by their energy in the potential. The potential also searched for deeper bound states, from about 30 starts in which the ligand had already passed. In r²SCAN+rVV10, none had a rise to the products over 0.1 eV above the path's largest.", "zero_point_terms": "They are harmonic, from the vibrations of 18 atoms at and around the reacting bonds, with all the others held.", "warnings": "The optimiser's points go through the program's interface for dynamics, which can warn of a trajectory's energy whenever the search jumps to an unrelated structure. A real change of electronic state at a given structure shows against its single point, and is then listed as a doubt."}, "known_errors": ["This sort missed our check against the temperatures at which chlorosilanes begin to exchange Cl for F on fluoride powders, which tests only an order. Over 14 cases, the path's highest point over the free reagent in r²SCAN+rVV10 put 16 of 22 like pairs (73%) in the measured order, where the mark was 75% and chance gives 50%. No other reagent or sort of surface was tested. Si(CH₃)₄, which doesn't react, lay above SiCl₄ on 5 of the 5 fluorides that have both values, where the mark was 5 of 6. No single step's measured barrier was found.", "A search with twice the effort and another seed led DFT to a highest saddle or a product over 0.1 eV lower in 8 of 28 repeated cases (by up to 1.19 eV), and to another sort of outcome in 3. On bare oxides alone, it found a lower one in 4 of 7. A finer k-mesh changed 14 cases' energies by 0.003 eV on average (0.4% of their mean size), and by at most 0.01.", "Molecules and crystals passed our check of the changes between like cases, against measured or tabulated enthalpies, which include the vibrations that these energies lack. r²SCAN+rVV10's mean errors, with their shares of the enthalpies' mean size, were 0.17 eV (5%) for 19 sublimations of halides, 0.10 eV (9%) for 13 gaseous dimers and adducts, 0.31 eV (33%) for 9 gas reactions that each exchange two to four F for Cl (half of it from InF₃ alone) and 0.33 eV (35%) for 4 reactions that form gaseous acetylacetonates. In the first two groups its values mostly lie above the enthalpies. On r²SCAN+rVV10's structures the four shares were 4, 8, 50 and 52% in HSE06-D3(BJ); 11, 10, 39 and 46% in rev-vdW-DF2; 43, 42, 41 and 53% in RPBE; 4, 5, 35 and 24% in ωB97M-V.", "Energies are electronic ones, extrapolated to no smearing, with no zero-point, thermal or entropy terms and no spin–orbit coupling. They hold for this slab and coverage, and the slab's size wasn't varied for this case."], "doubts": ["Its metal atoms are sixfold, under a closed layer of bridging F, so it's probably far less reactive than a rough fluorinated surface.", "Some of these results are doubtful; see the notes after them."], "reacting_bonds": {"site_and_mechanism": "Al goes to a bridging F of the same Al atom", "bonds_to_form": ["Cl128–Al104", "Al127–F115"], "bonds_to_break": ["Al127–Cl128"], "bonds_free_to_break_or_stay": ["F115–Al104"]}, "outcome": "Two saddles were found on the path. The step's largest rise is from the path's start to the products apart.", "values": [{"quantity": "barrier", "definition": "The energy of saddle 1 less that of the path's start. It's the path's largest rise from a minimum to a later saddle.", "eV": {"r²SCAN+rVV10": 1.39, "HSE06-D3(BJ)": 1.46, "rev-vdW-DF2": 1.39, "RPBE": 1.79, "ωB97M-V": 1.33}, "agreement": "The slab's 4 methods with dispersion span 0.13 eV, or 9% of r²SCAN+rVV10's value.", "zero_point_term_to_add_eV": {"r²SCAN+rVV10": 0.01}}, {"quantity": "saddle's energy from the gas", "definition": "The energy of saddle 1 less that of the reactants apart. It's negative where the saddle lies below the gas's level.", "eV": {"r²SCAN+rVV10": 0.98, "HSE06-D3(BJ)": 0.95, "rev-vdW-DF2": 1.05, "RPBE": 2.05, "ωB97M-V": 0.89}, "agreement": "The slab's 4 methods with dispersion agree on the sign, and span 0.16 eV, or 16% of r²SCAN+rVV10's value. RPBE, without dispersion, has the same sign as r²SCAN+rVV10.", "zero_point_term_to_add_eV": {"r²SCAN+rVV10": 0.05}}, {"quantity": "reverse barrier", "definition": "The energy of saddle 1 less that of intermediate 1. It's the largest such rise on the way back from the path's end.", "eV": {"r²SCAN+rVV10": 0.59, "HSE06-D3(BJ)": 0.58, "rev-vdW-DF2": 0.79, "RPBE": 1.5, "ωB97M-V": 0.56}, "agreement": "The slab's 4 methods with dispersion span 0.23 eV, or 39% of r²SCAN+rVV10's value.", "zero_point_term_to_add_eV": {"r²SCAN+rVV10": -0.01}}, {"quantity": "largest rise", "definition": "Each method's own largest rise from one state to a later one, between the reactants and the products, among the states that it calculated. In r²SCAN+rVV10 it's from the path's start to the products apart.", "eV": {"r²SCAN+rVV10": 2.58, "HSE06-D3(BJ)": 2.61, "rev-vdW-DF2": 2.11, "RPBE": 2.05, "ωB97M-V": 2.5}, "agreement": "The slab's 4 methods with dispersion span 0.50 eV, or 19% of r²SCAN+rVV10's value.", "zero_point_term_to_add_eV": {"r²SCAN+rVV10": -0.07}}, {"quantity": "adsorption energy", "definition": "The energy of the path's start less that of the reactants apart. It's negative where the gas binds, before it reacts. Only places near the reacting sites were searched.", "eV": {"r²SCAN+rVV10": -0.41, "HSE06-D3(BJ)": -0.51, "rev-vdW-DF2": -0.35, "RPBE": 0.26, "ωB97M-V": -0.44}, "agreement": "The slab's 4 methods with dispersion agree on the sign, and span 0.16 eV, or 39% of r²SCAN+rVV10's value. RPBE, without dispersion, has the opposite sign to r²SCAN+rVV10.", "zero_point_term_to_add_eV": {"r²SCAN+rVV10": 0.03}}, {"quantity": "reaction energy", "definition": "The energy of the products apart less that of the reactants apart. It's negative where the step releases energy. The surface after was relaxed from this path's end, and may not be in its lowest form.", "eV": {"r²SCAN+rVV10": 2.17, "HSE06-D3(BJ)": 2.1, "rev-vdW-DF2": 1.76, "RPBE": 1.15, "ωB97M-V": 2.06}, "agreement": "The slab's 4 methods with dispersion agree on the sign, and span 0.41 eV, or 19% of r²SCAN+rVV10's value. RPBE, without dispersion, has the same sign as r²SCAN+rVV10.", "zero_point_term_to_add_eV": {"r²SCAN+rVV10": -0.03}}, {"quantity": "reaction energy before anything leaves", "definition": "The energy of the path's end less that of the reactants apart.", "eV": {"r²SCAN+rVV10": 0.54, "HSE06-D3(BJ)": 0.51, "rev-vdW-DF2": 0.41, "RPBE": 0.67, "ωB97M-V": 0.47}, "agreement": "The slab's 4 methods with dispersion agree on the sign, and span 0.13 eV, or 24% of r²SCAN+rVV10's value. RPBE, without dispersion, has the same sign as r²SCAN+rVV10.", "zero_point_term_to_add_eV": {"r²SCAN+rVV10": 0.05}}, {"quantity": "desorption energy of what leaves", "definition": "The energy of the products apart less that of the path's end. It includes the surface's relaxation afterwards, and no barrier to it was searched for.", "eV": {"r²SCAN+rVV10": 1.63, "HSE06-D3(BJ)": 1.59, "rev-vdW-DF2": 1.36, "RPBE": 0.48, "ωB97M-V": 1.59}, "agreement": "The slab's 4 methods with dispersion agree on the sign, and span 0.27 eV, or 17% of r²SCAN+rVV10's value. RPBE, without dispersion, has the same sign as r²SCAN+rVV10.", "zero_point_term_to_add_eV": {"r²SCAN+rVV10": -0.08}}, {"quantity": "reaction energy once the surface has settled", "definition": "The same equation's energy, with the surface after in the lowest form that a separate search found for the ligand on that atom. It was relaxed by DFT, at a cutoff of 570 eV throughout, and no path to it was calculated. This record's doubts don't cover that form. r²SCAN+rVV10 chose that product, and in RPBE the path's own is lower.", "eV": {"r²SCAN+rVV10": 1.12, "rev-vdW-DF2": 1.03, "RPBE": 1.29, "HSE06-D3(BJ)": 0.97, "ωB97M-V": 1.03}, "agreement": "The slab's 4 methods with dispersion agree on the sign, and span 0.15 eV, or 13% of r²SCAN+rVV10's value. RPBE, without dispersion, has the same sign as r²SCAN+rVV10."}], "states": {"about": "All of these are r²SCAN+rVV10's, unless a key names another method. An atom's number is its place in the cell, and a bonded neighbour is any atom within about 1.3 times the sum of the covalent radii, which at a saddle can be a mere contact. Energies count from the surface before the step, with any arriving gas far away. An imaginary wavenumber is from DFT's curvature along a direction that the optimiser's model gave, so its size is a lower limit. A slab's gap and edges are those of the whole thin slab at its k-points, surface states and underside included, so they aren't the material's own. Where a molecule has no bound empty level, its LUMO is a state of its box. The dipole is the whole cell's, and is positive where its positive end is on top.", "in_order": [{"state": "the surface before the step", "is": "a minimum", "lengths_Å": {"F115–Al104": 1.77}, "bonded_neighbours_Å": {"Al104": "F119 1.76, F115 1.77, O79 1.92, O74 1.93, O73 1.93, Cl126 2.19", "F115": "Al104 1.77, Al96 1.83"}, "bader_charges_e": {"Al104": 2.6, "F115": -0.89}, "gap_eV": {"r²SCAN+rVV10": 7.19, "HSE06-D3(BJ)": 8.04}, "band_edges_from_the_vacuum_eV": {"r²SCAN+rVV10": {"highest_filled": -8.81, "lowest_empty": -1.62}, "HSE06-D3(BJ)": {"highest_filled": -9.54, "lowest_empty": -1.5}}, "dipole_e_Å": -0.06}, {"state": "the arriving gas", "is": "a molecule of AlC₂H₆Cl", "lengths_Å": {"Al127–Cl128": 2.11}, "bonded_neighbours_Å": {"Al127": "C133 1.94, C129 1.94, Cl128 2.11", "Cl128": "Al127 2.11"}, "bader_charges_e": {"Al127": 2.36, "Cl128": -0.85}, "homo_lumo_gap_eV": {"r²SCAN+rVV10": 5.82, "HSE06-D3(BJ)": 6.49}}, {"state": "the path's start", "is": "a minimum", "energy_eV": -0.41, "lengths_Å": {"Cl128–Al104": 4.01, "Al127–F115": 3.05, "Al127–Cl128": 2.12, "F115–Al104": 1.78}, "bonded_neighbours_Å": {"Al104": "F119 1.76, F115 1.78, O79 1.92, O73 1.94, O74 1.94, Cl126 2.18", "F115": "Al104 1.78, Al96 1.84", "Al127": "C129 1.94, C133 1.94, Cl128 2.12", "Cl128": "Al127 2.12"}, "bader_charges_e": {"Al104": 2.6, "F115": -0.91, "Al127": 2.37, "Cl128": -0.84, "sum over the atoms from the gas": 0.03}, "gap_eV": {"r²SCAN+rVV10": 5.13, "HSE06-D3(BJ)": 5.85}, "dipole_e_Å": -0.13}, {"state": "saddle 1", "is": "a saddle", "energy_eV": 0.98, "lengths_Å": {"Cl128–Al104": 2.42, "Al127–F115": 2.45, "Al127–Cl128": 2.34, "F115–Al104": 1.73}, "angles_deg": {"Al127–Cl128–Al104": 97, "F115–Al104–Cl128": 77, "Cl128–Al127–F115": 67, "Al104–F115–Al127": 116}, "imaginary_wavenumber_per_cm": 114, "bonded_neighbours_Å": {"Al104": "F119 1.71, F115 1.73, O79 2.01, Cl126 2.15, Cl128 2.42", "F115": "Al104 1.73, Al96 1.81", "Al127": "C129 1.93, C133 1.93, F114 2.21, Cl128 2.34", "Cl128": "Al127 2.34, Al104 2.42"}, "bader_charges_e": {"Al104": 2.58, "F115": -0.93, "Al127": 2.4, "Cl128": -0.82}, "gap_eV": {"r²SCAN+rVV10": 5.6, "HSE06-D3(BJ)": 6.34}, "dipole_e_Å": 0.19, "other_bonds_since_the_reactants": "F114–Al127 formed, and O73–Al104, O74–Al104 and Al96–F114 parted"}, {"state": "intermediate 1", "is": "a minimum", "energy_eV": 0.39, "lengths_Å": {"Cl128–Al104": 2.18, "Al127–F115": 3.14, "Al127–Cl128": 2.51, "F115–Al104": 1.71}, "bonded_neighbours_Å": {"Al104": "F119 1.71, F115 1.71, Cl126 2.08, Cl128 2.18", "F115": "Al104 1.71, Al96 1.84", "Al127": "F114 1.85, C129 1.93, C133 1.93, Cl128 2.51", "Cl128": "Al104 2.18, Al127 2.51"}, "bader_charges_e": {"Al104": 2.56, "F115": -0.91, "Al127": 2.41, "Cl128": -0.83}, "gap_eV": {"r²SCAN+rVV10": 5.83, "HSE06-D3(BJ)": 6.53}, "dipole_e_Å": 0.66, "other_bonds_since_the_reactants": "F114–Al127 formed, and O73–Al104, O74–Al104, O79–Al104, Al95–Cl126 and Al96–F114 parted"}, {"state": "saddle 2", "is": "a saddle", "energy_eV": 0.64, "lengths_Å": {"Cl128–Al104": 2.1, "Al127–F115": 2.22, "Al127–Cl128": 2.99, "F115–Al104": 1.77}, "angles_deg": {"Al127–Cl128–Al104": 77, "F115–Al104–Cl128": 99, "Cl128–Al127–F115": 67, "Al104–F115–Al127": 109}, "imaginary_wavenumber_per_cm": 75, "bonded_neighbours_Å": {"Al104": "F119 1.70, F115 1.77, Cl126 2.09, Cl128 2.10", "F115": "Al104 1.77, Al96 2.15, Al127 2.22", "Al127": "F114 1.87, F115 2.22, C129 1.93, C133 1.93", "Cl128": "Al104 2.10"}, "bader_charges_e": {"Al104": 2.55, "F115": -0.93, "Al127": 2.4, "Cl128": -0.81}, "gap_eV": {"r²SCAN+rVV10": 5.97, "HSE06-D3(BJ)": 6.69}, "dipole_e_Å": 0.54, "other_bonds_since_the_reactants": "F114–Al127 formed, and O73–Al104, O74–Al104, O79–Al104, Al95–Cl126 and Al96–F114 parted"}, {"state": "the path's end", "is": "a minimum", "energy_eV": 0.54, "lengths_Å": {"Cl128–Al104": 2.07, "Al127–F115": 1.88, "Al127–Cl128": 3.9, "F115–Al104": 1.76}, "bonded_neighbours_Å": {"Al104": "F119 1.71, F115 1.76, Cl128 2.07, Cl126 2.11", "F115": "Al104 1.76, Al127 1.88", "Al127": "F114 1.87, F115 1.88, C133 1.93, C129 1.93", "Cl128": "Al104 2.07"}, "bader_charges_e": {"Al104": 2.55, "F115": -0.93, "Al127": 2.45, "Cl128": -0.81}, "gap_eV": {"r²SCAN+rVV10": 5.56, "HSE06-D3(BJ)": 6.36}, "dipole_e_Å": 0.31, "other_bonds_since_the_reactants": "F114–Al127 formed, and O73–Al104, O74–Al104, O79–Al104, Al96–F114 and Al96–F115 parted"}, {"state": "the surface after the step", "is": "a minimum", "lengths_Å": {"Cl128–Al104": 2.06}, "bonded_neighbours_Å": {"Al104": "F119 1.70, F110 1.83, Cl128 2.06, Cl126 2.10", "Cl128": "Al104 2.06"}, "bader_charges_e": {"Al104": 2.55, "Cl128": -0.81}, "gap_eV": {"r²SCAN+rVV10": 6.6, "HSE06-D3(BJ)": 7.63}, "band_edges_from_the_vacuum_eV": {"r²SCAN+rVV10": {"highest_filled": -8.41, "lowest_empty": -1.81}, "HSE06-D3(BJ)": {"highest_filled": -9.32, "lowest_empty": -1.68}}, "dipole_e_Å": 0.18, "other_bonds_since_the_reactants": "Al104–F110 formed, and O73–Al104, O74–Al104, O79–Al104 and Al95–Cl126 parted"}, {"state": "the leaving gas", "is": "a molecule of AlC₂H₆F", "lengths_Å": {"Al127–F115": 1.66}, "bonded_neighbours_Å": {"F115": "Al127 1.66", "Al127": "F115 1.66, C133 1.94, C129 1.94"}, "bader_charges_e": {"F115": -0.89, "Al127": 2.41}, "homo_lumo_gap_eV": {"r²SCAN+rVV10": 6.15, "HSE06-D3(BJ)": 6.69}}]}, "structures": {"about": "Positions in Å of the reacting groups and the atoms that hold them, with the vacuum along +z. The minima and saddles are r²SCAN+rVV10's. The slab is periodic in its plane, so two bonded atoms may be printed a cell apart.", "the path's start": "O73 1.12 0.95 10.31; O74 0.27 -1.44 10.27; O79 -1.39 0.49 10.24; Al96 -0.92 -2.61 11.14; Al104 -0.06 0.00 11.52; F114 -2.10 -3.45 12.30; F115 -1.18 -1.17 12.27; F119 -0.53 1.51 12.30; Cl126 1.53 -0.50 12.93; Al127 -1.80 -1.77 15.20; Cl128 -1.36 0.30 15.31; C129 -0.32 -3.02 15.34; H130 -0.55 -3.98 14.87; H131 0.61 -2.64 14.93; H132 -0.14 -3.22 16.40; C133 -3.67 -2.27 15.28; H134 -3.89 -3.22 14.78; H135 -3.94 -2.42 16.34; H136 -4.34 -1.50 14.89", "saddle 1": "O73 1.14 1.00 10.23; O74 0.29 -1.50 10.18; O79 -1.41 0.45 10.48; Al96 -0.83 -2.62 10.94; Al104 -0.54 0.09 12.25; F114 -2.25 -3.49 12.53; F115 -1.31 -1.45 12.24; F119 -0.51 1.80 12.37; Cl126 1.42 -0.52 12.90; Al127 -1.94 -2.38 14.42; Cl128 -1.47 -0.09 14.49; C129 -0.37 -3.31 15.05; H130 -0.37 -4.36 14.74; H131 0.58 -2.87 14.74; H132 -0.39 -3.30 16.15; C133 -3.74 -2.57 15.09; H134 -4.18 -3.53 14.82; H135 -3.69 -2.53 16.18; H136 -4.43 -1.79 14.77", "saddle 2": "O73 1.18 1.01 10.21; O74 0.33 -1.47 10.21; O79 -1.46 0.49 10.21; Al96 -0.81 -2.51 10.96; Al104 -0.42 0.07 13.39; F114 -2.27 -3.45 12.60; F115 -1.30 -1.27 12.65; F119 -0.51 1.48 12.44; Cl126 1.56 -0.57 13.42; Al127 -2.03 -2.62 14.25; Cl128 -1.41 0.13 15.24; C129 -0.45 -3.35 15.09; H130 -0.33 -4.40 14.80; H131 0.48 -2.83 14.85; H132 -0.58 -3.31 16.17; C133 -3.78 -2.35 15.03; H134 -4.49 -3.12 14.72; H135 -3.68 -2.42 16.12; H136 -4.21 -1.38 14.80", "the path's end": "O73 1.18 1.01 10.21; O74 0.33 -1.47 10.19; O79 -1.46 0.49 10.21; Al96 -0.79 -2.57 10.83; Al104 -0.36 0.30 13.68; F114 -2.27 -3.33 12.64; F115 -1.47 -1.03 13.33; F119 -0.51 1.47 12.45; Cl126 1.51 -0.61 13.31; Al127 -2.02 -2.53 14.31; Cl128 -0.83 0.95 15.59; C129 -0.48 -3.36 15.15; H130 -0.43 -4.42 14.86; H131 0.48 -2.91 14.88; H132 -0.57 -3.34 16.23; C133 -3.73 -2.19 15.13; H134 -4.50 -2.88 14.80; H135 -3.66 -2.28 16.22; H136 -4.10 -1.18 14.91"}, "notes_on_the_results": {"doubts": ["By the surface after the step, Al104 has lost 3 further bonds and risen 1.9 Å. So this path also pulls that atom from its site, and says little about the step at a more open one.", "DFT also converged a saddle 0.24 eV lower, on a proposed path that it didn't follow. That may belong to only a part of the step or lead to a poorer product, or the barrier may be that much lower.", "This path leaves the surface 1.05 eV above its lowest form, so its reaction energy, and any rise to its products, overstate what the exchange has to cost."]}, "run_times": ["search for low forms with the learned potential PET-MAD and D3(BJ), 2 runs (126 atoms): 1,350 to 1,419 s each on 16 vCPUs (AMD EPYC).", "r²SCAN+rVV10 relaxation, with the learned potential PET-MAD choosing the steps, 9 runs (126 to 136 atoms): 31 to 205 s each on 16 vCPUs (AMD EPYC, Intel Xeon).", "r²SCAN+rVV10 single point, with a search for lower electronic states, 14 runs (126 to 136 atoms): 44 to 222 s each on 16 vCPUs (AMD EPYC, Intel Xeon).", "search for a molecule's low forms with the learned potential OrbMol-v2, 2 runs (10 atoms): 18 to 21 s each on 8 vCPUs (AMD EPYC).", "search for the step's paths with the learned potential PET-MAD and D3(BJ) (136 atoms): 4,972 s on 16 vCPUs (AMD EPYC).", "r²SCAN+rVV10 relaxation of a molecule in the DFT code, with the learned potential PET-MAD choosing the steps, 3 runs (10 atoms): 19 to 46 s each on 8 vCPUs (AMD EPYC, Intel Xeon).", "r²SCAN+rVV10 single point of a molecule in the DFT code, with a search for lower electronic states, 5 runs (10 atoms): 26 to 54 s each on 8 vCPUs (AMD EPYC, Intel Xeon).", "r²SCAN+rVV10 search for saddles and their ends in the DFT code, with the learned potential PET-MAD choosing the steps (136 atoms): 1,147 s on 16 vCPUs (Intel Xeon).", "rev-vdW-DF2 single point of a molecule in the DFT code, with a search for lower electronic states, 4 runs (10 atoms): 18 to 37 s each on 8 vCPUs (AMD EPYC, Intel Xeon).", "RPBE single point of a molecule in the DFT code, with a search for lower electronic states, 4 runs (10 atoms): 11 to 26 s each on 8 vCPUs (AMD EPYC, Intel Xeon).", "HSE06-D3(BJ) single point of a molecule in the DFT code, with a search for lower electronic states, 4 runs (10 atoms): 29 to 54 s each on 8 vCPUs (AMD EPYC, Intel Xeon).", "ωB97M-V single point of a molecule in the DFT code, with a search for lower electronic states, 2 runs (10 atoms): 50 to 145 s each on 8 vCPUs (AMD EPYC, Intel Xeon).", "rev-vdW-DF2 single point, with a search for lower electronic states, 5 runs (126 to 136 atoms): 33 to 66 s each on 16 vCPUs (AMD EPYC, Intel Xeon).", "RPBE single point, with a search for lower electronic states, 5 runs (126 to 136 atoms): 21 to 95 s each on 16 vCPUs (AMD EPYC, Intel Xeon).", "HSE06-D3(BJ) single point, with a search for lower electronic states, 2 runs (126 to 136 atoms): 346 to 438 s each on 16 vCPUs (Intel Xeon, Intel Xeon Platinum 8488C).", "ωB97M-V single point, with a search for lower electronic states, 2 runs (126 to 136 atoms): 683 to 1,258 s each on 16 vCPUs (Intel Xeon).", "rev-vdW-DF2 single points on 5 structures in the DFT code, with a search for lower electronic states (136 atoms): 241 s on 16 vCPUs (Intel Xeon).", "RPBE single points on 5 structures in the DFT code, with a search for lower electronic states (136 atoms): 283 s on 16 vCPUs (AMD EPYC).", "HSE06-D3(BJ) single points on 5 structures in the DFT code, with a search for lower electronic states (136 atoms): 2,920 s on 16 vCPUs (Intel Xeon).", "ωB97M-V single points on 5 structures in the DFT code, with a search for lower electronic states (136 atoms): 4,470 s on 16 vCPUs (Intel Xeon).", "r²SCAN+rVV10 force constants by finite differences in the DFT code, 7 runs (126 to 136 atoms): 539 to 2,130 s each on 16 vCPUs (AMD EPYC, Intel Xeon).", "r²SCAN+rVV10 force constants by finite differences in the DFT code, 2 runs (10 atoms): 241 to 442 s each on 8 vCPUs (AMD EPYC, Intel Xeon).", "search for bound states with the learned potential PET-MAD and D3(BJ) (136 atoms): 343 s on 16 vCPUs (Intel Xeon).", "HSE06-D3(BJ) single point, with a search for lower electronic states, 3 runs (126 atoms): 12 to 15 s each on one H200.", "ωB97M-V single point, with a search for lower electronic states, 3 runs (126 atoms): 25 to 30 s each on one H200.", "r²SCAN+rVV10 relaxation of a molecule in the DFT code, with the learned potential OrbMol-v2 choosing the steps, 2 runs (10 atoms): 19 to 28 s each on 16 vCPUs (AMD EPYC).", "a run of the DFT code that needed more memory, 2 runs (10 atoms): 33 to 49 s each on 8 vCPUs (AMD EPYC).", "ωB97M-V single point of a molecule in the DFT code, with a search for lower electronic states, 2 runs (10 atoms): 17 to 19 s each on one H200."]}